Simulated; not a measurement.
{"formula": "Y5Mg4Au", "space_group": "P4/mmm", "property": "relaxed structure and formation energy", "method": {"name": "r²SCAN", "program": "dft", "known_error": "On alloys and other crystals with few anions or none in our tests, it missed measured formation enthalpies by 0.05 eV per atom and volumes by 1.5% on average. Its competing phases and elements may have used any of our builds. Put on one zero, their energies agreed within 0.13 meV per atom in nine of ten, but about one magnetic run in fifty ended in another state."}, "notes": ["A learned potential took the relaxation's first steps, and DFT finished it. No distortion of lower symmetry was looked for, except any that an order of spins or orbitals brings, so the crystal may be unstable against one.", "The values with spin–orbit coupling rest on a further run, with no atom moved and the spins started along c. All the others leave it out.", "The hull is built from a list of measured and predicted phases of these elements, in the same method. Most of those were relaxed by a learned potential and then loosely by DFT, which in a few left the potential's cell as it was.", "In our tests the cohesive energies of 22 transition metals missed by 0.4 eV per atom on average, and a compound carries its elements' errors in proportion.", "The states at the Fermi level are averaged over about 0.1 eV.", "A label such as Y1 counts that element's sites, in the structure's order.", "The formation energy is relative to hcp Y (ferromagnetic in r²SCAN, unlike the real metal; the moments lower that metal by about 40 meV per Y atom), hcp Mg and fcc Au.", "Our list of phases has no other structure of this formula, so none was compared."], "caution": "Some of these results are doubtful; see the notes after them.", "values": {"formation_energy_eV_per_atom": -0.274, "energy_above_hull_meV_per_atom": 22, "cohesive_energy_eV_per_atom": 3.36, "band_gap_eV": 0.0, "states_at_fermi_level_per_eV_per_atom": 0.78, "unenhanced_sommerfeld_coefficient_mJ_per_K2_per_mol_of_atoms": 1.83, "density_g_per_cm3": 4.61, "volume_Å3_per_atom": 26.61, "magnetic_order": "ferromagnetic", "kind_of_order_is_decided_in_this_method": false, "net_moment_μB_per_formula_unit": 0.77, "formation_energy_with_spin_orbit_eV_per_atom": -0.28, "band_gap_with_spin_orbit_eV": 0.0, "states_at_fermi_level_with_spin_orbit_per_eV_per_atom": 0.76, "dimensions_of_bonding": 3, "is_polar": false, "nearest_neighbours_Å": {"Y–Au": 3.13, "Y–Mg": 3.26}, "neighbours": {"Y1": "8 Mg at 3.30 Å and 4 Y at 3.73 Å", "Y2": "8 Mg (4 at 3.26 and 4 at 3.30 Å) and 4 Y at 3.73 Å", "Y3": "4 Au at 3.13 Å, 4 Mg at 3.32 Å and 5 Y (1 at 3.37 and 4 at 3.73 Å)", "Mg1": "8 Y at 3.30 Å", "Mg2": "8 Y (4 at 3.26 and 4 at 3.32 Å)", "Au": "8 Y at 3.13 Å [cube]"}, "shortest_distances_of_other_pairs_Å": {"Mg–Au": 3.69, "Mg–Mg": 3.73, "Au–Au": 3.73}, "lowest_mixture_of_other_formulas": [{"formula": "YMg", "space_group": "Pm-3m", "share_of_atoms": 0.7, "formation_energy_eV_per_atom": -0.112, "structure_is_from": "the Materials Project"}, {"formula": "Y2Au", "space_group": "Pnma", "share_of_atoms": 0.15, "formation_energy_eV_per_atom": -0.709, "structure_is_from": "the Materials Project"}, {"formula": "YMgAu", "space_group": "P-62m", "share_of_atoms": 0.15, "formation_energy_eV_per_atom": -0.738, "structure_is_from": "the Materials Project"}], "energy_above_that_mixture_meV_per_atom": 22}, "structure": {"cell": {"a": 3.73, "c": 19.122}, "sites": [["Y", "1a", 0, 0, 0], ["Y", "2g", 0, 0, 0.2071], ["Y", "2g", 0, 0, 0.412], ["Mg", "2h", 0.5, 0.5, 0.1038], ["Mg", "2h", 0.5, 0.5, 0.3069], ["Au", "1d", 0.5, 0.5, 0.5]], "relaxed_in": "r²SCAN", "before_relaxation": {"source": "a calculated one from the Alexandria database", "space_group": "P4/mmm", "cell": {"a": 3.753, "c": 18.787}, "sites": [["Y", "1a", 0, 0, 0], ["Y", "2g", 0, 0, 0.2058], ["Y", "2g", 0, 0, 0.4091], ["Mg", "2h", 0.5, 0.5, 0.1027], ["Mg", "2h", 0.5, 0.5, 0.3049], ["Au", "1d", 0.5, 0.5, 0.5]]}}, "notes_on_the_results": {"notes": ["The relaxed crystal is itself among the listed phases, one from Alexandria.", "The magnetic order is undecided, since the lowest states are too close to rank with confidence. DFT often gives a metal weak moments that the real one lacks, so this one's may not be real."]}, "run_times": {"relaxation_and_ground_state": ["The learned potential PET-MAD, first guess at the structure, which DFT may not use (10 atoms): 12 s on 4 vCPUs (AMD EPYC).", "r²SCAN single point, 9 runs (10 atoms): from 8 s (128 k-points, light settings) to 24 s (162 k-points, spin-polarised, light settings) on 4 vCPUs (AMD EPYC), summing to 2.8 min.", "r²SCAN single point, 5 runs (spin-polarised): from 14 s (20 atoms, 98 k-points, light settings) to 25 s (20 atoms, 64 k-points, light settings) on 16 vCPUs (AMD EPYC), summing to 92 s.", "r²SCAN relaxation, 3 runs (10 atoms): from 9 s (144 k-points, 4 steps) to 20 s (507 k-points, 5 steps) on 16 vCPUs (AMD EPYC), summing to 49 s.", "r²SCAN single point with band energies (10 atoms, 507 k-points, bands at 100 k-points, spin-polarised): 31 s on 16 vCPUs (AMD EPYC).", "r²SCAN single point with density of states (10 atoms, 98 k-points, 784-point k-mesh for the density of states, spin-polarised): 18 s on 16 vCPUs (AMD EPYC).", "r²SCAN+SOC single point with density of states (10 atoms, 98 k-points, 784-point k-mesh for the density of states): 38 s on 16 vCPUs (AMD EPYC).", "Together these used 73 vCPU-minutes."]}}